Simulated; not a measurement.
{"material": "amorphous Al₀.₉Ge₀.₁O₁.₅₅ on Ge", "family": "amorphous insulators on silicon, germanium and other cubic channels", "design": {"channel": "Ge", "host": "Al", "guest": "Ge", "share": 0.1, "nitrogen": 0}, "what": "one periodic stack of amorphous Al₀.₉Ge₀.₁O₁.₅₅ and Ge(001), with two interfaces", "formula": "Al54Ge94O109", "method": "A stack is periodic, with two abrupt interfaces on Ge(001), and has no native oxide, interlayer, hydrogen or fixed charge. The insulator has just enough extra anions to take the electrons of the faces' cut bonds. The insulator was melted and quenched between the faces by the learned potential PET-MAD, with every mass set to 25 u, under restraints that keep the channel whole, its back bonds free of anions, the anions apart and the film unpolarised. Then r²SCAN relaxed it for up to about eight steps at one k-point, with the channel's inner planes held, and lined up the two sides by the potentials at their atoms. The insulator's edges are medians over 6 cells of the glass alone, which PET-MAD quenched and r²SCAN relaxed. They are from PBE0 with 1/ε∞ of exact exchange, in one snapshot of PET-MAD's zero-point and 300 K vibrations. The channel's edges are HSE06's at r²SCAN's lattice, with the valence edge raised as spin–orbit coupling raises r²SCAN's. The code is our DFT code, but for the channel's lattice and spin–orbit shift and the glass's ε∞, which are VASP's.", "check_against_measurements": {"summary": "This method failed its check, against internal photoemission from one group on 12 channels and photoemission from seven groups on silicon. Between channels, a change in the insulator's conduction edge over the channel's valence edge was 0.68 eV off (root mean square), where 0.5 was allowed and predicting no change gives 0.70. A change of insulator was 0.69 eV off for electrons, against 0.64, and 0.87 for holes, against 0.92. Without silica, both were about twice as far off as predicting no change. Against internal photoemission, the conduction edges of insulators other than silica lay 0.5 eV too low on silicon, on average, and 0.5 eV too high on germanium. Barriers for holes were 0.7 eV too high on average, and Al₂O₃'s and HfO₂'s on silicon 0.9 to 2.3 eV too high. Nine of the alloy channels weren't compared, SiGe among them. The channel's gap, which the barrier for electrons subtracts, is unchecked, as are the density, the permittivity and the bonds.", "properties": {}}, "caveats": ["The potential feels no long-range field, and it sets where the ions near the interface end up, and so the interface's dipole. Melting eight pairs again in r²SCAN moved their mean barriers by up to 0.7 eV, and the standard errors leave that out.", "A stack has a gap if r²SCAN gives it over 0.3 eV at its one k-point. The others are averaged in, and the mean is unsound if they are the majority.", "By our own rule, a cell is partly crystallised if its cations' strongest Bragg peak is over half a perfect crystal's. Glassy ones have 0.15 to 0.4 of it, and some lie between.", "The hybrid's gaps of these glasses can miss those of real films by about 2 eV either way. Silica's is 9.9 eV against a measured 8.9 (Afanas'ev and Stesmans, 2000)."], "against_photoemission": "This very pair wasn't compared. In the check's Al₂O₃ on Ge, the insulator's conduction edge over the channel's valence edge is 0.58 eV above one group's measured value, and the barrier for holes is 0.48 eV above what follows from that group's gap of the insulator. This design may miss by another amount.", "this_stack": {"electron_barrier_ev": 1.907, "hole_barrier_ev": 4.485, "r2scan_gap_at_one_k_point_ev": 0.851}, "mean_of_all_stacks": {"electron_barrier_ev": 2.369, "hole_barrier_ev": 4.023, "percent_with_a_gap": 90.0}, "partly_crystallised": false, "strongest_bragg_peak_of_the_cations": 0.216, "mean_atom_of_the_channel_faces": {"bonds_to_insulator_anions": 2.062, "bonds_to_insulator_cations": 0.0, "bonds_along_the_face": 0.0, "share_with_under_four_bonds": 0.0}, "largest_force_left_ev_angstrom": 0.052, "quench_ps": 14.1, "structure_from_learned_potential": {"lattice_angstrom": [[11.361, 0.0, 0.0], [0.0, 11.361, 0.0], [0.0, 0.0, 32.004]], "sites_fractional": [["Ge", 0.0207, 0.0293, 0.4429], ["Ge", 0.2363, 0.234, 0.435], ["Ge", 0.017, 0.5357, 0.45], ["Ge", 0.2245, 0.7453, 0.4465], ["Ge", 0.5139, 0.0369, 0.4444], ["Ge", 0.7303, 0.2326, 0.4398], ["Ge", 0.5229, 0.521, 0.4503], ["Ge", 0.7429, 0.7312, 0.4496], ["Ge", 0.119, 0.3861, 0.4024], ["Ge", 0.377, 0.1253, 0.3932], ["Ge", 0.1206, 0.8797, 0.3994], ["Ge", 0.3718, 0.6276, 0.4062], ["Ge", 0.6217, 0.3811, 0.4006], ["Ge", 0.8738, 0.1252, 0.3983], ["Ge", 0.628, 0.8781, 0.4069], ["Ge", 0.8753, 0.6286, 0.4006], ["Ge", 0.9987, 0.2556, 0.3563], ["Ge", 0.2494, 0.9956, 0.3539], ["Ge", 0.9993, 0.7523, 0.3556], ["Ge", 0.2525, 0.5037, 0.3579], ["Ge", 0.5028, 0.2566, 0.3541], ["Ge", 0.7489, 0.9965, 0.3568], ["Ge", 0.5001, 0.752, 0.3599], ["Ge", 0.7517, 0.5005, 0.3562], ["Ge", 0.125, 0.125, 0.3106], ["Ge", 0.375, 0.375, 0.3106], ["Ge", 0.125, 0.625, 0.3106], ["Ge", 0.375, 0.875, 0.3106], ["Ge", 0.625, 0.125, 0.3106], ["Ge", 0.875, 0.375, 0.3106], ["Ge", 0.625, 0.625, 0.3106], ["Ge", 0.875, 0.875, 0.3106], ["Ge", 0.0, 0.0, 0.2662], ["Ge", 0.25, 0.25, 0.2662], ["Ge", 0.0, 0.5, 0.2662], ["Ge", 0.25, 0.75, 0.2662], ["Ge", 0.5, 0.0, 0.2662], ["Ge", 0.75, 0.25, 0.2662], ["Ge", 0.5, 0.5, 0.2662], ["Ge", 0.75, 0.75, 0.2662], ["Ge", 0.125, 0.375, 0.2219], ["Ge", 0.375, 0.125, 0.2219], ["Ge", 0.125, 0.875, 0.2219], ["Ge", 0.375, 0.625, 0.2219], ["Ge", 0.625, 0.375, 0.2219], ["Ge", 0.875, 0.125, 0.2219], ["Ge", 0.625, 0.875, 0.2219], ["Ge", 0.875, 0.625, 0.2219], ["Ge", 0.0, 0.25, 0.1775], ["Ge", 0.25, 0.0, 0.1775], ["Ge", 0.0, 0.75, 0.1775], ["Ge", 0.25, 0.5, 0.1775], ["Ge", 0.5, 0.25, 0.1775], ["Ge", 0.75, 0.0, 0.1775], ["Ge", 0.5, 0.75, 0.1775], ["Ge", 0.75, 0.5, 0.1775], ["Ge", 0.125, 0.125, 0.1331], ["Ge", 0.375, 0.375, 0.1331], ["Ge", 0.125, 0.625, 0.1331], ["Ge", 0.375, 0.875, 0.1331], ["Ge", 0.625, 0.125, 0.1331], ["Ge", 0.875, 0.375, 0.1331], ["Ge", 0.625, 0.625, 0.1331], ["Ge", 0.875, 0.875, 0.1331], ["Ge", 0.9988, 0.9974, 0.0875], ["Ge", 0.249, 0.2549, 0.0881], ["Ge", 0.9872, 0.5076, 0.0886], ["Ge", 0.2477, 0.755, 0.0856], ["Ge", 0.4943, 0.0028, 0.0875], ["Ge", 0.761, 0.2459, 0.0882], ["Ge", 0.4998, 0.5002, 0.0873], ["Ge", 0.7549, 0.7481, 0.089], ["Ge", 0.1197, 0.3857, 0.0475], ["Ge", 0.3801, 0.1415, 0.0418], ["Ge", 0.1156, 0.8791, 0.0384], ["Ge", 0.3723, 0.6258, 0.0416], ["Ge", 0.6432, 0.3802, 0.0468], ["Ge", 0.8852, 0.123, 0.0404], ["Ge", 0.6266, 0.8733, 0.0475], ["Ge", 0.8869, 0.6468, 0.0389], ["Ge", 0.0322, 0.2421, 0.9979], ["Ge", 0.2333, 0.0395, 0.998], ["Ge", 0.0281, 0.7601, 0.977], ["Ge", 0.2173, 0.5256, 0.0001], ["Ge", 0.5291, 0.2591, 0.0012], ["Ge", 0.7172, 0.0269, 0.0033], ["Ge", 0.5256, 0.7288, 0.0011], ["Ge", 0.7415, 0.5217, 0.9979], ["Ge", 0.591, 0.4751, 0.5471], ["O", 0.3919, 0.2097, 0.5628], ["O", 0.554, 0.0734, 0.7158], ["Al", 0.0733, 0.5487, 0.7851], ["O", 0.4227, 0.7163, 0.6207], ["O", 0.1619, 0.8792, 0.7494], ["Al", 0.2215, 0.3964, 0.6182], ["Al", 0.4484, 0.5523, 0.6281], ["O", 0.2944, 0.9864, 0.95], ["O", 0.3399, 0.1876, 0.6345], ["O", 0.5964, 0.7435, 0.8147], ["O", 0.5405, 0.976, 0.5739], ["O", 0.721, 0.6675, 0.6591], ["O", 0.6196, 0.1404, 0.4629], ["O", 0.1564, 0.174, 0.7241], ["O", 0.7547, 0.3431, 0.8057], ["O", 0.5874, 0.7468, 0.7159], ["Al", 0.1344, 0.484, 0.9136], ["O", 0.5082, 0.8213, 0.9584], ["Al", 0.0074, 0.6558, 0.704], ["O", 0.1218, 0.6407, 0.4681], ["O", 0.1221, 0.6328, 0.9767], ["O", 0.9657, 0.6059, 0.6551], ["O", 0.8156, 0.7346, 0.4982], ["Al", 0.5808, 0.2223, 0.6975], ["Al", 0.8436, 0.6853, 0.7576], ["Al", 0.3205, 0.9377, 0.5206], ["Al", 0.2906, 0.2131, 0.6868], ["Al", 0.2312, 0.3706, 0.8348], ["Al", 0.0722, 0.7081, 0.8594], ["Al", 0.5186, 0.3969, 0.8488], ["Al", 0.1687, 0.0152, 0.7174], ["Al", 0.4165, 0.9082, 0.9307], ["Al", 0.9069, 0.9253, 0.6972], ["O", 0.9562, 0.5834, 0.7485], ["O", 0.7184, 0.6474, 0.879], ["Al", 0.6971, 0.3083, 0.61], ["Ge", 0.653, 0.8216, 0.6639], ["O", 0.1554, 0.2682, 0.5915], ["O", 0.5787, 0.4982, 0.8104], ["Al", 0.9046, 0.3553, 0.8195], ["Al", 0.8245, 0.5733, 0.6289], ["O", 0.7465, 0.9469, 0.9557], ["O", 0.6916, 0.8492, 0.6116], ["O", 0.9695, 0.9756, 0.4888], ["Al", 0.9504, 0.9708, 0.5427], ["O", 0.3592, 0.4854, 0.745], ["O", 0.6695, 0.9334, 0.7701], ["Al", 0.8596, 0.6128, 0.9146], ["O", 0.52, 0.0118, 0.908], ["O", 0.162, 0.1694, 0.9684], ["O", 0.7262, 0.5713, 0.745], ["O", 0.3792, 0.4178, 0.609], ["O", 0.528, 0.5183, 0.6786], ["Al", 0.8507, 0.3853, 0.5197], ["O", 0.8595, 0.3076, 0.8714], ["Al", 0.1022, 0.2801, 0.7592], ["O", 0.0442, 0.8611, 0.5637], ["Al", 0.1732, 0.8776, 0.5909], ["O", 0.9039, 0.6271, 0.5819], ["Al", 0.3549, 0.5533, 0.8006], ["O", 0.7325, 0.9029, 0.8671], ["O", 0.3636, 0.1353, 0.8269], ["O", 0.1781, 0.0822, 0.8847], ["O", 0.5743, 0.2515, 0.8524], ["O", 0.0555, 0.0295, 0.8029], ["O", 0.7862, 0.104, 0.8155], ["O", 0.1607, 0.645, 0.7165], ["O", 0.7678, 0.4329, 0.63], ["O", 0.1348, 0.5093, 0.5998], ["Al", 0.2548, 0.1407, 0.5891], ["O", 0.9431, 0.5082, 0.5008], ["O", 0.5737, 0.274, 0.6443], ["Al", 0.124, 0.8776, 0.8058], ["Al", 0.7356, 0.2241, 0.8505], ["Al", 0.2331, 0.4866, 0.7081], ["Al", 0.4399, 0.9644, 0.7036], ["O", 0.495, 0.3651, 0.9636], ["O", 0.0569, 0.9727, 0.6841], ["O", 0.4243, 0.2716, 0.7066], ["O", 0.2621, 0.9568, 0.8132], ["O", 0.7429, 0.5009, 0.5326], ["Al", 0.2261, 0.2099, 0.9148], ["O", 0.1599, 0.747, 0.6233], ["O", 0.3802, 0.2077, 0.9066], ["O", 0.9656, 0.1983, 0.6428], ["O", 0.1773, 0.0178, 0.6163], ["O", 0.1324, 0.1329, 0.4561], ["Al", 0.9219, 0.096, 0.7853], ["O", 0.1081, 0.859, 0.8612], ["O", 0.8089, 0.2984, 0.4796], ["Ge", 0.258, 0.7585, 0.7384], ["O", 0.7304, 0.1422, 0.6078], ["Al", 0.5671, 0.8113, 0.7675], ["O", 0.8812, 0.9894, 0.6454], ["Al", 0.888, 0.374, 0.9208], ["O", 0.5109, 0.9024, 0.6573], ["O", 0.5405, 0.0217, 0.8308], ["O", 0.7947, 0.9701, 0.5464], ["O", 0.3209, 0.8139, 0.6924], ["O", 0.5015, 0.4694, 0.5024], ["O", 0.7216, 0.1334, 0.895], ["O", 0.7847, 0.4801, 0.9442], ["Al", 0.0524, 0.6309, 0.6078], ["Ge", 0.4694, 0.1379, 0.8692], ["O", 0.9598, 0.2486, 0.7815], ["O", 0.3206, 0.8292, 0.8976], ["O", 0.1771, 0.3446, 0.8864], ["O", 0.9262, 0.7043, 0.875], ["O", 0.1772, 0.6203, 0.8884], ["O", 0.8927, 0.3222, 0.5653], ["O", 0.9939, 0.0891, 0.5757], ["Ge", 0.6925, 0.9903, 0.5841], ["O", 0.5594, 0.5674, 0.5877], ["Al", 0.7938, 0.7581, 0.8514], ["Al", 0.1956, 0.0982, 0.8288], ["Al", 0.3565, 0.1659, 0.5137], ["O", 0.6042, 0.5969, 0.9775], ["O", 0.0869, 0.8658, 0.9432], ["Al", 0.1814, 0.923, 0.905], ["O", 0.3267, 0.8773, 0.5728], ["O", 0.3126, 0.0493, 0.701], ["O", 0.4254, 0.0313, 0.4922], ["O", 0.9796, 0.4964, 0.9115], ["Al", 0.4065, 0.9973, 0.8019], ["O", 0.9844, 0.4784, 0.8216], ["O", 0.9151, 0.7762, 0.7155], ["Al", 0.7073, 0.0317, 0.7273], ["O", 0.0927, 0.7121, 0.8037], ["O", 0.3091, 0.5674, 0.6646], ["O", 0.2463, 0.0689, 0.536], ["O", 0.8716, 0.0266, 0.7398], ["Al", 0.8252, 0.1336, 0.6523], ["O", 0.5959, 0.3318, 0.5686], ["O", 0.6057, 0.3593, 0.7341], ["O", 0.3239, 0.2731, 0.4777], ["O", 0.1758, 0.2472, 0.8077], ["O", 0.3894, 0.6017, 0.9367], ["O", 0.3804, 0.3974, 0.828], ["Al", 0.5784, 0.6204, 0.8501], ["O", 0.6228, 0.6365, 0.4619], ["Al", 0.0263, 0.045, 0.632], ["O", 0.7402, 0.9112, 0.6943], ["Al", 0.6889, 0.9806, 0.8207], ["Al", 0.6781, 0.4394, 0.7734], ["O", 0.8921, 0.707, 0.9572], ["O", 0.2069, 0.5121, 0.8128], ["O", 0.1219, 0.4282, 0.7448], ["O", 0.2226, 0.3595, 0.6739], ["Al", 0.9999, 0.2397, 0.5891], ["O", 0.6182, 0.1368, 0.9826], ["O", 0.4137, 0.6279, 0.8489], ["Al", 0.3291, 0.6702, 0.8932], ["Al", 0.292, 0.7137, 0.651], ["Al", 0.8529, 0.6182, 0.5297], ["O", 0.3479, 0.6981, 0.775], ["O", 0.2822, 0.8244, 0.4882], ["Al", 0.6385, 0.6051, 0.7006], ["Al", 0.4683, 0.4158, 0.7162], ["O", 0.8316, 0.7724, 0.7999], ["O", 0.559, 0.4874, 0.8897], ["O", 0.4427, 0.9095, 0.7578], ["Ge", 0.6825, 0.9965, 0.9103], ["O", 0.9476, 0.2767, 0.9549], ["Al", 0.4647, 0.8634, 0.6025], ["Al", 0.4532, 0.2785, 0.6068], ["O", 0.2133, 0.4308, 0.9569], ["O", 0.7371, 0.1679, 0.6961], ["Al", 0.5065, 0.505, 0.941]]}, "structure_after_r2scan": {"lattice_angstrom": [[11.361, 0.0, 0.0], [0.0, 11.361, 0.0], [0.0, 0.0, 32.004]], "sites_fractional": [["Ge", 0.0229, 0.0237, 0.442], ["Ge", 0.2362, 0.2303, 0.4355], ["Ge", 0.0189, 0.5337, 0.4473], ["Ge", 0.2282, 0.7395, 0.4447], ["Ge", 0.5156, 0.0338, 0.4423], ["Ge", 0.7318, 0.2289, 0.4387], ["Ge", 0.5265, 0.5173, 0.4489], ["Ge", 0.7438, 0.7269, 0.4485], ["Ge", 0.1212, 0.3824, 0.4026], ["Ge", 0.3759, 0.1243, 0.3931], ["Ge", 0.1238, 0.8767, 0.3991], ["Ge", 0.374, 0.6221, 0.4056], ["Ge", 0.6249, 0.3782, 0.4002], ["Ge", 0.8752, 0.1209, 0.3982], ["Ge", 0.63, 0.8756, 0.4068], ["Ge", 0.8759, 0.6272, 0.3996], ["Ge", 0.9987, 0.2537, 0.3561], ["Ge", 0.2493, 0.995, 0.3531], ["Ge", 0.9997, 0.752, 0.3548], ["Ge", 0.2513, 0.5016, 0.3569], ["Ge", 0.5024, 0.2555, 0.3537], ["Ge", 0.7486, 0.9957, 0.3559], ["Ge", 0.5007, 0.7503, 0.3593], ["Ge", 0.7517, 0.4997, 0.3551], ["Ge", 0.125, 0.125, 0.3106], ["Ge", 0.375, 0.375, 0.3106], ["Ge", 0.125, 0.625, 0.3106], ["Ge", 0.375, 0.875, 0.3106], ["Ge", 0.625, 0.125, 0.3106], ["Ge", 0.875, 0.375, 0.3106], ["Ge", 0.625, 0.625, 0.3106], ["Ge", 0.875, 0.875, 0.3106], ["Ge", 0.0, 0.0, 0.2662], ["Ge", 0.25, 0.25, 0.2662], ["Ge", 0.0, 0.5, 0.2662], ["Ge", 0.25, 0.75, 0.2662], ["Ge", 0.5, 0.0, 0.2662], ["Ge", 0.75, 0.25, 0.2662], ["Ge", 0.5, 0.5, 0.2662], ["Ge", 0.75, 0.75, 0.2662], ["Ge", 0.125, 0.375, 0.2219], ["Ge", 0.375, 0.125, 0.2219], ["Ge", 0.125, 0.875, 0.2219], ["Ge", 0.375, 0.625, 0.2219], ["Ge", 0.625, 0.375, 0.2219], ["Ge", 0.875, 0.125, 0.2219], ["Ge", 0.625, 0.875, 0.2219], ["Ge", 0.875, 0.625, 0.2219], ["Ge", 0.0, 0.25, 0.1775], ["Ge", 0.25, 0.0, 0.1775], ["Ge", 0.0, 0.75, 0.1775], ["Ge", 0.25, 0.5, 0.1775], ["Ge", 0.5, 0.25, 0.1775], ["Ge", 0.75, 0.0, 0.1775], ["Ge", 0.5, 0.75, 0.1775], ["Ge", 0.75, 0.5, 0.1775], ["Ge", 0.125, 0.125, 0.1331], ["Ge", 0.375, 0.375, 0.1331], ["Ge", 0.125, 0.625, 0.1331], ["Ge", 0.375, 0.875, 0.1331], ["Ge", 0.625, 0.125, 0.1331], ["Ge", 0.875, 0.375, 0.1331], ["Ge", 0.625, 0.625, 0.1331], ["Ge", 0.875, 0.875, 0.1331], ["Ge", 0.0001, 0.9956, 0.0879], ["Ge", 0.2498, 0.2534, 0.0882], ["Ge", 0.9876, 0.5058, 0.0885], ["Ge", 0.2479, 0.7547, 0.0858], ["Ge", 0.4944, 0.0017, 0.0876], ["Ge", 0.7612, 0.2463, 0.0885], ["Ge", 0.501, 0.4995, 0.0877], ["Ge", 0.7549, 0.7474, 0.0892], ["Ge", 0.1202, 0.3834, 0.0471], ["Ge", 0.3807, 0.1399, 0.0412], ["Ge", 0.1155, 0.8774, 0.0379], ["Ge", 0.3717, 0.6223, 0.0414], ["Ge", 0.6435, 0.3797, 0.0469], ["Ge", 0.8846, 0.1203, 0.0408], ["Ge", 0.6256, 0.8708, 0.0474], ["Ge", 0.8881, 0.6469, 0.039], ["Ge", 0.0317, 0.2384, 0.9983], ["Ge", 0.2339, 0.0367, 0.9981], ["Ge", 0.0255, 0.7571, 0.9783], ["Ge", 0.2158, 0.5235, 0.9998], ["Ge", 0.5304, 0.2565, 0.0021], ["Ge", 0.7167, 0.0241, 0.0035], ["Ge", 0.5246, 0.7257, 0.0012], ["Ge", 0.7422, 0.5215, 0.9985], ["Ge", 0.5962, 0.4641, 0.5458], ["O", 0.3986, 0.1949, 0.5623], ["O", 0.5594, 0.0609, 0.7143], ["Al", 0.0755, 0.537, 0.7839], ["O", 0.4273, 0.7031, 0.6203], ["O", 0.1662, 0.8677, 0.7485], ["Al", 0.2262, 0.3839, 0.6177], ["Al", 0.4531, 0.5392, 0.6275], ["O", 0.2933, 0.9811, 0.9501], ["O", 0.3462, 0.1741, 0.6342], ["O", 0.6001, 0.7333, 0.8147], ["O", 0.548, 0.9609, 0.5741], ["O", 0.7263, 0.6535, 0.6584], ["O", 0.6173, 0.1398, 0.4611], ["O", 0.1623, 0.1621, 0.724], ["O", 0.7575, 0.3307, 0.8051], ["O", 0.5952, 0.7354, 0.7157], ["Al", 0.1342, 0.4763, 0.9125], ["O", 0.5079, 0.8188, 0.9587], ["Al", 0.0115, 0.6437, 0.7025], ["O", 0.1221, 0.6383, 0.466], ["O", 0.126, 0.6344, 0.9768], ["O", 0.9698, 0.5931, 0.6537], ["O", 0.8166, 0.727, 0.4973], ["Al", 0.5849, 0.2104, 0.697], ["Al", 0.8479, 0.6739, 0.7564], ["Al", 0.3276, 0.9265, 0.5196], ["Al", 0.2961, 0.2, 0.6864], ["Al", 0.2329, 0.3604, 0.8346], ["Al", 0.0713, 0.6981, 0.8583], ["Al", 0.5203, 0.3876, 0.8492], ["Al", 0.1738, 0.0036, 0.7167], ["Al", 0.4147, 0.9027, 0.9304], ["Al", 0.9118, 0.9147, 0.6965], ["O", 0.9598, 0.5718, 0.747], ["O", 0.7172, 0.6398, 0.8793], ["Al", 0.6973, 0.296, 0.6097], ["Ge", 0.6592, 0.8088, 0.6635], ["O", 0.1638, 0.2547, 0.5912], ["O", 0.5824, 0.4873, 0.8107], ["Al", 0.9072, 0.3447, 0.8192], ["Al", 0.8295, 0.5593, 0.6274], ["O", 0.7453, 0.9419, 0.956], ["O", 0.7022, 0.8372, 0.6118], ["O", 0.9757, 0.9655, 0.4882], ["Al", 0.9568, 0.9594, 0.5418], ["O", 0.3626, 0.4734, 0.7449], ["O", 0.6747, 0.9247, 0.7697], ["Al", 0.8597, 0.6079, 0.9142], ["O", 0.5202, 0.0042, 0.9073], ["O", 0.161, 0.1652, 0.9682], ["O", 0.7298, 0.5592, 0.7449], ["O", 0.3835, 0.4051, 0.6084], ["O", 0.5321, 0.5063, 0.6785], ["Al", 0.859, 0.3777, 0.5179], ["O", 0.8599, 0.301, 0.8715], ["Al", 0.1063, 0.2685, 0.7587], ["O", 0.0486, 0.8491, 0.5636], ["Al", 0.1792, 0.8646, 0.5898], ["O", 0.9083, 0.615, 0.5805], ["Al", 0.3557, 0.5428, 0.8004], ["O", 0.7327, 0.8935, 0.8665], ["O", 0.3654, 0.1234, 0.8268], ["O", 0.1775, 0.0728, 0.884], ["O", 0.5766, 0.2426, 0.8528], ["O", 0.0592, 0.0188, 0.8021], ["O", 0.7914, 0.0944, 0.8154], ["O", 0.1643, 0.6329, 0.7155], ["O", 0.7745, 0.4177, 0.6285], ["O", 0.1399, 0.4969, 0.5996], ["Al", 0.262, 0.1267, 0.5888], ["O", 0.9456, 0.5027, 0.4979], ["O", 0.5759, 0.2619, 0.6438], ["Al", 0.1278, 0.8666, 0.805], ["Al", 0.7381, 0.215, 0.8503], ["Al", 0.2371, 0.4735, 0.7075], ["Al", 0.4452, 0.9517, 0.7032], ["O", 0.496, 0.3607, 0.9637], ["O", 0.0618, 0.9622, 0.6835], ["O", 0.4287, 0.2588, 0.707], ["O", 0.2656, 0.9456, 0.8124], ["O", 0.7482, 0.4906, 0.5318], ["Al", 0.2255, 0.2001, 0.9144], ["O", 0.1653, 0.7339, 0.6223], ["O", 0.3793, 0.1989, 0.9056], ["O", 0.9728, 0.1871, 0.6415], ["O", 0.1834, 0.0041, 0.6158], ["O", 0.1301, 0.1309, 0.4562], ["Al", 0.9258, 0.0855, 0.7848], ["O", 0.1097, 0.8483, 0.8604], ["O", 0.8088, 0.2872, 0.4803], ["Ge", 0.2608, 0.7463, 0.7376], ["O", 0.7366, 0.1329, 0.6071], ["Al", 0.5746, 0.8013, 0.7672], ["O", 0.8865, 0.9797, 0.6447], ["Al", 0.8867, 0.3694, 0.9208], ["O", 0.5164, 0.8888, 0.6568], ["O", 0.5444, 0.0143, 0.8299], ["O", 0.8012, 0.9585, 0.5464], ["O", 0.3262, 0.7998, 0.6918], ["O", 0.5074, 0.4622, 0.5012], ["O", 0.7248, 0.1229, 0.8942], ["O", 0.7856, 0.4762, 0.945], ["Al", 0.0565, 0.6183, 0.6065], ["Ge", 0.4709, 0.1292, 0.8689], ["O", 0.9641, 0.2379, 0.7814], ["O", 0.3192, 0.8224, 0.8977], ["O", 0.177, 0.3358, 0.8861], ["O", 0.9249, 0.6957, 0.8733], ["O", 0.1778, 0.6123, 0.8873], ["O", 0.912, 0.3163, 0.562], ["O", 0.0006, 0.0771, 0.575], ["Ge", 0.6995, 0.9775, 0.5842], ["O", 0.564, 0.5542, 0.5873], ["Al", 0.791, 0.7476, 0.8498], ["Al", 0.1984, 0.087, 0.8281], ["Al", 0.3602, 0.1545, 0.5129], ["O", 0.6043, 0.5941, 0.9778], ["O", 0.0824, 0.8626, 0.9432], ["Al", 0.1785, 0.9145, 0.9049], ["O", 0.3331, 0.8648, 0.5721], ["O", 0.3178, 0.0364, 0.7004], ["O", 0.4296, 0.0217, 0.4909], ["O", 0.9795, 0.4904, 0.9108], ["Al", 0.4106, 0.9857, 0.8017], ["O", 0.985, 0.4689, 0.8204], ["O", 0.9205, 0.765, 0.7143], ["Al", 0.7126, 0.0209, 0.7264], ["O", 0.0942, 0.7017, 0.8027], ["O", 0.3135, 0.5538, 0.664], ["O", 0.2519, 0.0558, 0.5358], ["O", 0.8765, 0.0164, 0.7391], ["Al", 0.8323, 0.1246, 0.6516], ["O", 0.5994, 0.3208, 0.5678], ["O", 0.6101, 0.3471, 0.7339], ["O", 0.3236, 0.2644, 0.479], ["O", 0.1794, 0.2366, 0.8074], ["O", 0.3927, 0.5989, 0.9362], ["O", 0.3821, 0.3885, 0.8284], ["Al", 0.5787, 0.6109, 0.8501], ["O", 0.6205, 0.6367, 0.4606], ["Al", 0.0323, 0.0331, 0.6309], ["O", 0.7456, 0.9001, 0.6937], ["Al", 0.6922, 0.9733, 0.8201], ["Al", 0.6809, 0.4281, 0.7733], ["O", 0.8928, 0.7028, 0.9559], ["O", 0.208, 0.5008, 0.812], ["O", 0.1256, 0.4162, 0.744], ["O", 0.2277, 0.3462, 0.6732], ["Al", 0.0085, 0.2282, 0.5875], ["O", 0.6199, 0.1349, 0.9827], ["O", 0.4141, 0.6194, 0.8486], ["Al", 0.3292, 0.6635, 0.8928], ["Al", 0.2962, 0.6999, 0.6504], ["Al", 0.8563, 0.6099, 0.5279], ["O", 0.3485, 0.6865, 0.7748], ["O", 0.286, 0.8137, 0.4878], ["Al", 0.6435, 0.5925, 0.7], ["Al", 0.472, 0.4035, 0.7162], ["O", 0.8327, 0.7601, 0.7986], ["O", 0.5591, 0.4797, 0.8898], ["O", 0.4487, 0.8976, 0.7576], ["Ge", 0.6832, 0.9871, 0.9099], ["O", 0.9478, 0.2737, 0.9552], ["Al", 0.469, 0.8502, 0.6023], ["Al", 0.457, 0.2661, 0.6059], ["O", 0.2133, 0.4299, 0.9561], ["O", 0.742, 0.1574, 0.695], ["Al", 0.5077, 0.5002, 0.9413]]}, "definitions": "The barrier for holes is the channel's valence edge less the insulator's, and that for electrons is the insulator's conduction edge less the channel's. By our own rule, the glass's valence edge passes over one filled level for every 20 anions, which in oxides usually puts it 0.2 to 0.7 eV under the highest, and with nitrogen can put it further. Its conduction edge passes over up to as many empty levels that are spread over fewer than ten atoms.", "run_times": ["r²SCAN and HSE06 on the channel's crystal in our DFT code (8 atoms): 44 s on 16 vCPUs (Intel Xeon).", "melt, quench and vibrations of the glass with PET-MAD, 6 runs (125 atoms): 2,701 to 3,593 s each on 4 vCPUs (AMD EPYC).", "r²SCAN relaxation of the glass in our DFT code, 6 runs (125 atoms): 142 to 636 s each on 16 vCPUs (AMD EPYC, Intel Xeon).", "levels of the glass in our DFT code, once with HSE06 and twice with dielectric-dependent PBE0, 6 runs (125 atoms): 190 to 408 s each on 16 vCPUs (AMD EPYC, Intel Xeon).", "melt and quench of the insulator on the channel with PET-MAD, 10 runs (257 atoms): 983 to 1,612 s each on 16 vCPUs (AMD EPYC).", "r²SCAN relaxation of the stack in our DFT code, 10 runs (257 atoms): 194 to 451 s each on 16 vCPUs (AMD EPYC, Intel Xeon)."]}